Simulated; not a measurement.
{"formula": "Mn2Fe3Nb(PO4)6", "space_group": "R3", "property": "Bader charges", "method": {"name": "r²SCAN+U (U = 1.7 eV on Mn and 2.5 eV on Fe), with Bader's analysis of the density", "program": "our DFT code", "known_error": "In our tests on over 100 crystals, our DFT code's and VASP's mean charges of an element differed by 0.01 e in the median, and by about 0.3 e at most, in perchlorates, where our DFT code's match a calculation with all the electrons."}, "notes": ["Sites are numbered by element in the order of the structure's list, and are given only where an element's atoms differ by 0.05 e or more.", "A Bader charge is not an oxidation state: in a salt it's usually smaller, and in an alloy it also counts how the atoms share the space.", "Our own script averages the atoms' charges, and gives any maximum of the density on a bond between two like atoms of a non-metal or metalloid to those atoms.", "The remaining notes are on the crystal's structure and ground state.", "In our tests on oxides, the gap in r²SCAN with a U missed measured ones by 0.5 eV on average, and was about as often too wide as too narrow.", "r²SCAN+U can choose the wrong magnetic order, or give one to a crystal that really has none."], "structure": {"cell": {"a": 8.616, "c": 21.07}, "sites": [["Mn", "3a", 0, 0, -0.0003], ["Mn", "3a", 0, 0, 0.4959], ["Fe", "3a", 0, 0, 0.1423], ["Fe", "3a", 0, 0, 0.3503], ["Fe", "3a", 0, 0, 0.6398], ["Nb", "3a", 0, 0, 0.8508], ["P", "9b", 0.0035, 0.7105, 0.2457], ["P", "9b", 0.0362, 0.369, 0.4093], ["O", "9b", 0.0073, 0.1917, 0.8026], ["O", "9b", 0.0116, 0.8307, 0.9154], ["O", "9b", 0.0249, 0.1877, 0.4189], ["O", "9b", 0.1394, 0.6729, 0.9729], ["O", "9b", 0.1378, 0.4693, 0.351], ["O", "9b", 0.1427, 0.6751, 0.8525], ["O", "9b", 0.166, 0.4839, 0.7403], ["O", "9b", 0.1695, 0.6893, 0.24]], "relaxed_in": "r²SCAN+U (U = 1.7 eV on Mn and 2.5 eV on Fe)", "starting_structure": "a calculated one from the Materials Project"}, "values": {"mean_charges_e": {"Mn": 1.64, "Fe": 2.07, "Nb": 2.99, "P": 3.9, "O": -1.5}, "charges_of_unlike_sites_e": {"O1": -1.39, "O2": -1.48, "O3": -1.53, "O4": -1.5, "O5": -1.51, "O6": -1.5, "O7": -1.53, "O8": -1.52}, "mean_basin_volumes_Å3": {"Mn": 11.7, "Fe": 7.5, "Nb": 8.9, "P": 2.8, "O": 15.6}}, "ground_state": {"method": "r²SCAN+U", "program": "our DFT code", "energy_above_hull_meV_per_atom": 7, "magnetic_order": "ferrimagnetic"}, "run_times": {"this_property": ["Our DFT code, r²SCAN+U single point with Bader charges (36 atoms, 98 k-points, spin-polarised): 83 s on 16 vCPUs (AMD EPYC)."]}}